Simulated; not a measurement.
{"formula": "Tl2CS3", "space_group": "C2/c", "property": "Seebeck coefficient against doping and temperature", "of": {"carriers": "holes"}, "method": {"name": "Boltzmann equation at a constant relaxation time, on r²SCAN's bands with spin–orbit coupling and without rVV10", "program": "The DFT code and BoltzTraP2 26.3.1", "known_error": "In our only tests with gaps over 1 eV in r²SCAN, on three oxides and TiCoSb, whose gaps reach 2.2 eV, it fell short of all 14 measured coefficients, typically by a third."}, "notes": ["BoltzTraP2 interpolated the bands from 387 k-points that symmetry leaves distinct, and misses further points near the edges by about 2 meV.", "Each mass is that of one parabolic band with as many holes and the same conductivity or Seebeck coefficient.", "The values without an axis are for grains of all orientations side by side. In so low a symmetry the axes are the conductivity's principal ones, which are found anew at each doping and temperature.", "While one sign of carrier conducts, the coefficient depends on how the relaxation time changes with energy, and not on its length. The second set of values has scattering in proportion to the density of states, which in doped crystals missed measurements by more, nearly always falling short, and sometimes had the wrong sign.", "Doping only moves the Fermi level in the static crystal's bands, which is crude at 10²¹ per cm³. Phonon drag and polarons are left out, and whether the crystal can be so doped or so heated isn't calculated.", "The remaining notes are on the crystal's structure and ground state.", "The gap in r²SCAN+rVV10 is typically 20 to 30% too narrow, by our tests."], "caution": "Some of these results are doubtful; see the notes after them.", "values": {"net_doping_per_cm3": [1e+18, 1e+19, 1e+20, 1e+21], "seebeck_coefficient_microvolt_per_K": {"300 K": [678, 480, 288, 124], "600 K": [769, 571, 374, 183], "900 K": [808, 612, 414, 218]}, "seebeck_coefficient_with_scattering_by_density_of_states_microvolt_per_K": {"300 K": [584, 386, 199, 71], "600 K": [709, 511, 316, 144], "900 K": [765, 573, 376, 189]}, "seebeck_coefficient_by_axis_microvolt_per_K": {"best conducting": {"300 K": [666, 468, 276, 138], "600 K": [784, 586, 388, 194], "900 K": [816, 619, 421, 223]}, "second": {"300 K": [702, 504, 310, 117], "600 K": [764, 565, 368, 180], "900 K": [807, 611, 413, 218]}, "third": {"300 K": [659, 461, 269, 102], "600 K": [746, 547, 350, 159], "900 K": [786, 592, 394, 200]}}, "conductivity_over_relaxation_time_1e18_per_ohm_m_s": {"300 K": [0.019, 0.19, 1.9, 15], "600 K": [0.014, 0.14, 1.4, 12], "900 K": [0.011, 0.11, 1.1, 11]}, "conductivity_over_relaxation_time_by_axis_1e18_per_ohm_m_s": {"best conducting": {"300 K": [0.024, 0.24, 2.3, 20], "600 K": [0.018, 0.18, 1.8, 17], "900 K": [0.016, 0.16, 1.6, 15]}, "second": {"300 K": [0.021, 0.21, 2.1, 18], "600 K": [0.016, 0.16, 1.6, 14], "900 K": [0.013, 0.13, 1.3, 12]}, "third": {"300 K": [0.012, 0.12, 1.1, 7.9], "600 K": [0.0072, 0.072, 0.71, 5.9], "900 K": [0.0054, 0.053, 0.53, 4.7]}}, "undoped_seebeck_coefficient_microvolt_per_K": {"900 K": -290}, "undoped_seebeck_coefficient_with_scattering_by_density_of_states_microvolt_per_K": {"900 K": -663}, "undoped_seebeck_coefficient_by_axis_microvolt_per_K": {"best conducting": {"900 K": -418}, "second": {"900 K": -102}, "third": {"900 K": -374}}, "undoped_conductivity_over_relaxation_time_1e18_per_ohm_m_s": {"900 K": 0.00076}, "undoped_conductivity_over_relaxation_time_by_axis_1e18_per_ohm_m_s": {"best conducting": {"900 K": 0.0009}, "second": {"900 K": 0.00085}, "third": {"900 K": 0.00054}}, "undoped_carriers_of_each_sign_per_cm3": {"900 K": 2.3e+16}, "fermi_level_below_the_valence_band_top_eV": {"300 K": [-0.14, -0.08, -0.01, 0.07], "600 K": [-0.34, -0.22, -0.1, 0.03], "900 K": [-0.57, -0.39, -0.21, -0.02]}, "conductivity_mass_in_electron_masses": {"300 K": [1.5, 1.5, 1.5, 1.9], "600 K": [2.0, 2.0, 2.0, 2.3], "900 K": [2.5, 2.5, 2.5, 2.7]}, "seebeck_mass_in_electron_masses": {"300 K": [4.2, 4.2, 4.3, 4.7], "600 K": [4.2, 4.2, 4.2, 4.1], "900 K": [3.9, 3.9, 3.9, 3.7]}, "highest_power_factor_over_relaxation_time_1e10_W_per_m_K2_s": {"300 K": 24, "600 K": 42, "900 K": 50}, "doping_at_that_power_factor_per_cm3": {"300 K": 7e+20, "600 K": 1e+21, "900 K": 1e+21}, "seebeck_coefficient_at_that_power_factor_microvolt_per_K": {"300 K": 150, "600 K": 183, "900 K": 218}, "gap_of_these_bands_eV": 1.63}, "structure": {"cell": {"a": 11.363, "b": 6.228, "c": 9.117, "beta": 118.25}, "sites": [["Tl", "8f", 0.1614, 0.3239, 0.1299], ["C", "4e", 0, 0.9544, 0.25], ["S", "4e", 0, 0.6782, 0.25], ["S", "8f", 0.1127, 0.0936, 0.4212]], "relaxed_in": "r²SCAN+rVV10", "starting_structure": "a calculated one from the Materials Project"}, "ground_state": {"method": "r²SCAN+rVV10", "program": "dft", "energy_above_hull_meV_per_atom": 90, "magnetic_order": "none"}, "notes_on_the_results": {"notes": ["The bands have a gap of 1.63 eV, against a gap of 1.69 eV without spin–orbit coupling.", "Within 0.3 eV of their top, the valence bands have maxima at a point near k = (0.19, 0.44, 0.21) (4 valleys), at Γ (one valley, 0.05 eV lower), at a point near k = (0.35, 0.51, 0.17) (4 valleys, 0.08 eV lower), at a point near k = (0, 0.31, 0) (2 valleys, 0.27 eV lower) and further off at other points. Here k is in the reciprocal axes of the conventional cell. Valleys with a barrier of under 15 meV between them count as one.", "The undoped values hang on the gap, and the coefficient above all on the assumption that electrons and holes have the same relaxation time. At 900 K they hold only for a perfect crystal, since a real one's defects can outnumber so few carriers. At 900 K the coefficient can be tens of μV/K off, since the sums count no state over 18 kT from the Fermi level. At 300 and 600 K the gap is too wide for the sums to give them.", "The highest power factor is sought among the dopings of 10¹⁷ to 10²¹ per cm³ that give the coefficient the carriers' own sign, and leave the Fermi level within 0.5 eV of the gap. At 600 and 900 K it is still rising at one of those limits.", "The remaining notes are on the crystal's structure and ground state.", "The crystal's relaxation moved far from the starting structure."]}, "run_times": {"this_property": ["r²SCAN single point, 2 runs (12 atoms): 8 s (32 k-points) and 16 s (144 k-points) on 4 vCPUs (AMD EPYC).", "r²SCAN single point with band energies (12 atoms, 32 k-points, bands at 88 k-points): 7 s on 16 vCPUs (AMD EPYC).", "r²SCAN single point with band energies, 2 runs (12 atoms, 32 k-points): 12 s (bands at 30 k-points) and 14 s (bands at 54 k-points) on 4 vCPUs (AMD EPYC).", "r²SCAN+SOC single point with band energies, 3 runs (12 atoms, 32 k-points): from 25 s (bands at 44 k-points) to 1.7 min (bands at 270 k-points) on 16 vCPUs (Intel Xeon), summing to 2.7 min.", "BoltzTraP2, band interpolation and Boltzmann transport (12 atoms, 10 bands, 387 irreducible k-points): 5 s on 4 vCPUs (AMD EPYC).", "BoltzTraP2, band interpolation and search for valleys (12 atoms, 10 bands, 387 irreducible k-points): 3 s on 4 vCPUs (AMD EPYC).", "Together these used 49 vCPU-minutes."]}}